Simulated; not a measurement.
{"formula": "CsGeI3", "space_group": "R3m", "property": "the band gap in LAK, TASK, mTASK or HLE17, semilocal stand-ins for a hybrid", "method": {"name": "a meta-GGA made for gaps, starting from the crystal as relaxed in r²SCAN+rVV10", "program": "VASP 6.6.1", "settings": {"functional": "TASK"}, "run_in": "TASK", "in_general": "Each meta-GGA is self-consistent on the ground state's structure and magnetic order, without spin–orbit coupling. In our tests against measured gaps, mean errors for s–p semiconductors and wide-gap insulators were: TASK +0.1 and −0.5 eV, mTASK +0.4 and +0.5, LAK −0.2 and −2.4, HLE17 −0.3 and −1.7, and r²SCAN −0.6 and −2.5. All were low for oxides with empty d shells, and TASK averaged −0.7 in oxides and fluorides. VASP gives the levels, and our own scripts find the band edges. Any check in GPAW calls Libxc through a wrapper of our own for LAK and HLE17, and makes some of its PAW files afresh."}, "values": {"band_gap_in_TASK_in_eV": 1.11, "excess_of_the_least_direct_gap_over_the_band_gap_in_TASK_in_eV": 0}, "structure": {"cell": {"a": 8.322, "c": 10.51}, "sites": [["Cs", "3a", 0, 0, 0], ["Ge", "3a", 0, 0, 0.4682], ["I", "9b", 0.1657, 0.8343, 0.3367]], "relaxed_in": "r²SCAN+rVV10", "starting_structure": "a measured one from the Crystallography Open Database"}, "notes_on_the_results": {"notes": ["Band gap in TASK, by VASP, on the structure that r²SCAN+rVV10 gave: 1.11 eV, direct, at the zone-boundary point k = (0, 0, 1.5). Here k is in the reciprocal axes of the conventional cell.", "Band gap in r²SCAN+rVV10 itself, by our DFT code in the ground state: 0.83 eV, direct, at the zone-boundary point k = (0, 0, 1.5)."]}, "run_times": {"this_calculation": ["VASP, TASK ground state and band-edge search (5 atoms, 108 k-points): 30 s on 16 vCPUs (AMD EPYC)."]}}